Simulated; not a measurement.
{"formula": "Ca4MgGa", "space_group": "C2/c", "property": "optical response and colour of a metal", "method": {"name": "r²SCAN", "program": "dft", "known_error": "In our tests on 21 metals, its reflectance near 633 nm missed the measured one by 4 percentage points in the median, but by 19 to 28 in copper, TiN and AuAl₂, and in an earlier test by 38 in VN."}, "notes": ["The spectrum is that of independent particles, without local fields or spin–orbit coupling. The free electrons' damping isn't calculated, but taken as 0.1 eV. The transitions between bands are smeared by 0.1 eV, and their lifetimes, which would smooth peaks and dips, are left out.", "A reflectance is a flat surface's at normal incidence, and the colour is that of its mirror reflection in daylight. They and ε are means over polarisations. The film is free-standing and has that mean ε, and the sunlight is AM1.5G. The sphere is far smaller than the wavelength, and a value for a range is a mean over photon energy.", "The lowest plasmon is taken as the first energy at which ε₁ rises through zero with an ε₂ under 2, or under 5 if that zero is sharp. The strongest peak of energy loss can lie far higher. Over 8 eV ε₁ often grazes zero, so the plasmon can be many eV wide, and another zero could have counted. Its energy hasn't been tested against measurement."], "values": {"unscreened_plasma_energy_of_free_electrons_eV": 2.89, "least_unscreened_plasma_energy_over_polarisations_eV": 2.04, "polarisation_of_plasmon_and_onset": "in the direction in which the crystal conducts best", "lowest_plasmon_eV": 9.73, "interband_onset_eV": null, "reflectance_percent": {"450 nm": 55, "550 nm": 67, "633 nm": 70, "650 nm": 70}, "permittivity_at_633_nm": {"ε1": -8.9, "ε2": 7.0}, "interband_ε2": {"0.5 eV": 75, "0.75 eV": 50, "1 eV": 29, "1.25 eV": 17, "1.5 eV": 11, "2 eV": 6.5, "3 eV": 3.4, "5 eV": 2.9}, "plasmonic_quality_−ε1/ε2_at_633_nm": 1.3, "colour_CIELAB": {"L*": 85, "a*": -2, "b*": 10, "C*": 10}, "sunlight_absorbed_by_an_opaque_piece_percent": 30, "daylight_through_a_10_nm_film_percent": 53, "width_of_hyperbolic_range_eV": 0.0, "absorption_of_a_small_sphere_in_water_um2_per_um3": {"400 to 700 nm": 53, "700 to 1350 nm": 5.6}, "mean_interband_ε2_from_800_to_2500_nm": 33}, "structure": {"cell": {"a": 9.487, "b": 14.136, "c": 6.442, "beta": 108.7}, "sites": [["Ca", "8f", 0.1066, 0.1717, 0.0535], ["Ca", "8f", 0.2166, 0.4195, 0.3682], ["Mg", "4e", 0, 0.6231, 0.25], ["Ga", "4e", 0, 0.9999, 0.25]], "relaxed_in": "r²SCAN", "starting_structure": "a calculated one from the Alexandria database"}, "ground_state": {"method": "r²SCAN", "program": "dft", "energy_above_hull_meV_per_atom": 71, "magnetic_order": "none"}, "notes_on_the_results": {"notes": ["The free electrons' plasma energy is 2.89 eV (3.8 at 4° from c, 2.6 nearly perpendicular to the bc plane and 2.0 along b). The plasmon is given for light polarised in the direction in which the crystal conducts best. That polarisation's ε₁ first rises through zero at 5.75 eV, but with an ε₂ of 2.5 that is too damped to count as a plasmon. With such a loss a zero counts only if its width is under a fifth of its energy, and this one's width is 2.72 eV. The lowest zero that is sharp, or has little loss, is the plasmon at 9.73 eV.", "For light polarised in the direction in which the crystal conducts best, the ε₂ of the transitions between bands is already over 1 at 0.3 eV, the lowest energy that is looked at, so no onset is given. A clear window, in which it stays under 1 just above the plasmon, is looked for only where the plasmon lies under 5 eV.", "At 633 nm, depending on the polarisation, the reflectance runs from 66 to 75%, a contrast of 9 points.", "Between 0.5 and 5 eV, a small sphere of it in water absorbs with its most prominent peak at 3.27 eV, where its cross-section for each volume is 100 μm² per μm³ and ε is −2.4 + 2.5i for the polarisation that absorbs most. The sphere's plasmon needs ε₁ near −3.5 and a small ε₂.", "From 5.76 eV to 5.91 eV, ε₁ is negative for one polarisation and positive for another. But to count as hyperbolic it has to be larger in size than ε₂ in both, and no such range is 0.05 eV wide. Within that stretch it comes nearest at 5.84 eV, where ε is −1.5 + 3.0i along b and 0.12 + 2.7i at 3° from c."]}, "run_times": {"this_property": ["r²SCAN single point with independent-particle optics (12 atoms, 150 k-points, 214 bands, k·p interpolation between the k-points): 98 s on 16 vCPUs (AMD EPYC)."]}}